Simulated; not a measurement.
{"formula": "AgCu3Se2", "space_group": "C2/m", "property": "electric field gradients and quadrupole couplings", "method": {"name": "r²SCAN", "program": "dft", "known_error": "In our tests on 74 crystals, 83 quadrupole couplings of various elements lay typically 10% from the measured ones, and within 25% four times in five, though small ones can be far off."}, "notes": ["The gradients are for atoms at rest. Vzz is the tensor's principal value of largest size. A coupling is the size of eQVzz/h, for the isotope's tabulated quadrupole moment Q (Stone, IAEA, INDC(NDS)-0833, 2021). A site's number counts its element's sites in the structure's order.", "The remaining notes are on the crystal's structure and ground state.", "r²SCAN puts Cu's and Ag's filled d levels too high, so such a compound's gap is typically 0.6 to 1.1 eV too narrow, and can close."], "caution": "Some of these results are doubtful; see the notes after them.", "structure": {"cell": {"a": 14.723, "b": 4.075, "c": 8.131, "beta": 121.8}, "sites": [["Ag", "4i", 0.1175, 0, 0.1361], ["Cu", "4i", 0.0916, 0, 0.7785], ["Cu", "4i", 0.3119, 0, 0.0215], ["Cu", "4i", 0.3962, 0, 0.4024], ["Se", "4i", 0.2196, 0, 0.682], ["Se", "4i", 0.4897, 0, 0.7568]], "relaxed_in": "r²SCAN", "starting_structure": "a calculated one from the Alexandria database"}, "values": {"sites": {"Ag": {"Vzz_1e21_V_per_m2": 3.84, "asymmetry": 0.61}, "Cu1": {"Vzz_1e21_V_per_m2": 5.85, "asymmetry": 0.31, "Vzz_axis": "at 85° to its shortest bond (to Se)", "isotope": "63Cu", "quadrupole_coupling_size_MHz": 31.1, "highest_NQR_line_MHz": 15.8}, "Cu2": {"Vzz_1e21_V_per_m2": -3.51, "asymmetry": 0.2, "Vzz_axis": "at 24° to its shortest bond (to Se)", "isotope": "63Cu", "quadrupole_coupling_size_MHz": 18.7, "highest_NQR_line_MHz": 9.41}, "Cu3": {"Vzz_1e21_V_per_m2": 1.22, "asymmetry": 0.63, "Vzz_axis": "towards a neighbouring Se", "isotope": "63Cu", "quadrupole_coupling_size_MHz": 6.5, "highest_NQR_line_MHz": 3.46}, "Se1": {"Vzz_1e21_V_per_m2": 6.15, "asymmetry": 0.22}, "Se2": {"Vzz_1e21_V_per_m2": 5.91, "asymmetry": 0.46}}}, "ground_state": {"method": "r²SCAN", "program": "dft", "energy_above_hull_meV_per_atom": 64, "magnetic_order": "none"}, "notes_on_the_results": {"notes": ["By Löwdin's projections, Cu1's d orbitals hold 9.80 electrons, and dxy + dx²−y² − (dxz + dyz)/2 − dz² is −0.02, with z along the axis of Vzz; Cu2's d orbitals hold 9.80 electrons, and dxy + dx²−y² − (dxz + dyz)/2 − dz² is +0.07, with z along the axis of Vzz; Cu3's d orbitals hold 9.81 electrons, and dxy + dx²−y² − (dxz + dyz)/2 − dz² is +0.02, with z along the axis of Vzz. These counts move charge from anions to cations, so they compare only between sites with like neighbours, and to about 0.03 electron. A positive imbalance makes Vzz more positive, but uneven p orbitals, which aren't counted, often outweigh it.", "At Ag, Se1 and Se2, a coarser mesh of k-points may change the gradient by up to a quarter, or by 0.04 × 10²¹ V/m² where it is small."]}, "run_times": {"this_property": ["r²SCAN single point with electric field gradients, 2 runs (12 atoms): 18 s (432 k-points) and 40 s (1,080 k-points) on 16 vCPUs (AMD EPYC).", "r²SCAN single point (12 atoms, 432 k-points): 27 s on 16 vCPUs (AMD EPYC).", "Together these used 23 vCPU-minutes."]}}